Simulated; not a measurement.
{"material": "amorphous Zn₆₅Ge₂₅Ga₁₀ oxide", "nominal_atomic_percent": {"Ga": 4.35, "Ge": 10.87, "O": 56.52, "Zn": 28.26}, "how_its_cells_were_made": "The learned potential PET-MAD-S 1.6 cooled 6 melts of about 100 atoms (starting temperature 3100 to 3500 K) at 69 to 78 K/ps, with its pressure corrected to DFT's, to 45% of their starting temperature, and then to 300 K in a few ps. VASP, in r²SCAN+rVV10 without spin, then relaxed each glass's atoms and volume at 0 K. Springs kept the hot anions from pairing. So fast a quench leaves more disorder than a real glass has, and the composition may really crystallise or unmix.", "cells": 6, "density": {"method": "The volume that VASP's r²SCAN+rVV10 gave after the learned potential's quench.", "known_error": "It was 4% from the measured density (root mean square) in 45 oxide glasses and dense films.", "g_per_cm3": 5.14}, "thermal_conductivity": {"method": "Calculated by the harmonic theory of Allen and Feldman, in r²SCAN+rVV10 without spin, by our plane-wave PAW DFT code. That relaxed each cell's atoms again at its volume, to 0.003 eV/Å, and found its force constants by perturbation theory, at 500 eV and Γ. They were interpolated to 4×4×4 wavevectors, with the long-ranged forces of the Born charges. A mode's diffusivity sums its couplings to the others by the heat flux, and we gave that sum's delta function a Gaussian's standard deviation of 0.96 to 1 meV, which is four spacings of the lower half of the modes. The modes have Bose–Einstein statistics, and the structure is frozen at every temperature. Anharmonicity, the long free paths of sound waves, any electrons' heat and a film's interfaces are left out.", "known_error": "It usually reads low, and it failed its check on films. For about 55 bulk oxide glasses at room temperature, it gave a median 0.8 of the measured value, and 0.65 to 1.1 for eight in ten. About a quarter of those were measured as diffusivities, which we multiplied by our own heat capacities. For 19 oxide and nitride films the median was 0.8 too, but that range was 0.5 to 1.6, and it predicted the changes between one laboratory's films no better than assuming none. In–Zn and In–Ga–Zn oxides read 0.45 to 0.75, and no oxide of Hf or Zr could be checked. Other temperatures are nearly unchecked, and the cold values can be much lower still, as Si₃N₄'s was at 100 K.", "numerical_tests": "In tests on three to fourteen oxide cells each, other k-points, a higher cutoff or HSE06 moved the value at 300 K by under 2%. Twice the atoms moved Al₂O₃'s by 2%, and SiO₂'s by −1 ± 8%. VASP's force constants, with our own sum, agreed within 3% in two cells.", "cautions": ["Some of these results are doubtful; see the notes after them."], "at_300_k_w_per_m_k": 0.715, "its_standard_error_over_the_cells": 0.009, "by_cell_at_300_k_w_per_m_k": {"1": 0.751, "2": 0.697, "3": 0.705, "4": 0.725, "5": 0.693, "6": 0.716}, "thermal_diffusivity_at_300_k_mm2_per_s": 0.28, "by_temperature_w_per_m_k": {"100 K": 0.438, "150 K": 0.555, "200 K": 0.63, "250 K": 0.68, "300 K": 0.715, "400 K": 0.757, "500 K": 0.781, "600 K": 0.795}, "notes_on_the_results": {"cautions": ["In cell 3, some interpolated modes away from Γ are imaginary, and are left out."]}}, "minimum_thermal_conductivity": {"method": "Cahill and Pohl's formula, for comparison, with the speeds of sound from Voigt's averages of VASP's r²SCAN+rVV10 elastic constants. For those a learned potential proposed how the ions follow a strain.", "known_error": "For about 75 oxides and nitrides, the value at 300 K was a median 1.0 times the measured one, and 0.7 to 1.6 for eight in ten. Such cells' Young's moduli average about a fifth under the measured ones, so the speeds are probably a tenth low.", "longitudinal_and_transverse_speeds_km_per_s": [4.95, 2.45], "at_300_k_w_per_m_k": 0.92, "at_high_temperature_w_per_m_k": 1.0}, "thermodynamics": {"method": "Our harmonic sums over the same r²SCAN+rVV10 modes of our DFT code, at constant volume.", "known_error": "They weren't checked against measurements. They leave out anharmonicity, expansion, the glass transition and the configurational entropy.", "heat_capacity_j_per_g_k": {"100 K": 0.231, "150 K": 0.328, "200 K": 0.401, "250 K": 0.456, "300 K": 0.497, "400 K": 0.55, "500 K": 0.58, "600 K": 0.599}, "vibrational_entropy_at_300_k_j_per_k_and_mole_of_atoms": 21.7, "zero_point_energy_mev_per_atom": 65.7}, "vibrations": {"method": "Our sums over the same harmonic r²SCAN+rVV10 modes and Allen–Feldman diffusivities of our DFT code, with the cells pooled. A participation ratio is 1 where all atoms share a mode's energy equally.", "known_error": "They weren't checked against measurements. In four cells of various glasses, VASP's wavenumbers agreed within about 5 cm⁻¹ (root mean square). So small a cell describes the lowest band poorly, and overstates a localised mode's participation ratio.", "columns": ["per cent of the modes", "their mean diffusivity in mm²/s", "per cent of the conductivity at 300 K", "their mean participation ratio at Γ", "per cent of the infrared intensity at Γ, by the Born charges of every cell"], "by_wavenumber_per_cm": {"0 to 50": [2.0, 0.778, 7.1, 0.24, 0.2], "50 to 100": [9.8, 0.438, 19.7, 0.31, 1.0], "100 to 150": [12.5, 0.381, 21.6, 0.35, 2.1], "150 to 200": [9.8, 0.334, 14.4, 0.41, 3.7], "200 to 250": [8.6, 0.279, 10.2, 0.42, 4.7], "250 to 300": [7.4, 0.211, 6.3, 0.38, 4.3], "300 to 350": [6.8, 0.18, 4.7, 0.33, 7.0], "350 to 400": [5.3, 0.15, 2.9, 0.23, 8.4], "400 to 450": [4.5, 0.159, 2.4, 0.2, 10.0], "450 to 500": [5.4, 0.169, 2.8, 0.2, 12.2], "500 to 550": [5.4, 0.173, 2.6, 0.19, 8.9], "550 to 600": [4.3, 0.145, 1.6, 0.14, 6.9], "600 to 650": [3.4, 0.123, 1.0, 0.1, 5.7], "650 to 700": [3.4, 0.103, 0.7, 0.1, 6.7], "700 to 750": [4.2, 0.116, 0.9, 0.11, 7.5], "750 to 800": [3.9, 0.115, 0.7, 0.1, 6.0], "800 to 850": [2.2, 0.072, 0.2, 0.05, 2.6], "850 to 900": [1.0, 0.038, 0.0, 0.03, 1.9], "900 to 950": [0.2, 0.008, 0.0, 0.02, 0.3]}}, "dielectric_response": {"method": "Perturbation theory in r²SCAN+rVV10 by our DFT code, on a shifted 2×2×2 mesh, with the ions' part from the harmonic modes at Γ. One soft mode can dominate that part in a cell, so these are medians over every cell.", "known_error": "These weren't themselves checked against measurements. In 356 oxide cells both constants were a median 2% above those of a method in VASP, whose static constant erred by about 25% against measured oxides. That one was 1.6 to 1.8 times too high for five of nine films with much La or Zr, and only 0.4 to 0.6 of the four highest measured constants, those of Nb₂O₅, SrTa₂O₆, LaLuO₃ and a bismuth borate.", "electronic_dielectric_constant": 3.68, "static_dielectric_constant": 11.3, "mean_born_charges_e": {"Ga": 2.9, "Ge": 3.33, "O": -1.92, "Zn": 2.13}}, "run_times": ["r²SCAN+rVV10 relaxation, perturbation theory with a field and Allen–Feldman sums in our DFT code, 6 runs (99 to 101 atoms): 518 to 689 s each on 16 vCPUs (AMD EPYC)."]}